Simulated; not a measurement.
{"formula": "SrZnZr2N4", "space_group": "Cmcm", "property": "lattice thermal conductivity", "of": {"temperature_K": 300}, "method": {"name": "the phonons' Boltzmann equation with three-phonon, four-phonon and isotope scattering, and wave-like tunnelling between branches, on forces from r²SCAN", "program": "The DFT code, phono3py 4.13 and FourPhonon 1.3, with our own scripts for the force constants", "known_error": "In our test of r²SCAN near 300 K on 44 crystals that are bonded in three dimensions, it lay typically 13% above single crystals' measured values and 50% above polycrystals', and one in ten was off by a factor of 2."}, "notes": ["The crystal is taken as perfectly ordered, and any mixing of its elements on one kind of site, as in a solid solution, would usually lower the conductivity, and greatly if their masses differ widely.", "The conductivity is a mean over directions, for the perfect lattice as it is at 0 K, whether or not that survives to this temperature.", "The force constants were fitted to the forces in 86 randomly displaced supercells, with Born charges found by perturbation theory with r²SCAN.", "The strongest bonds set the cubic forces' share, which says little of a loosely held atom.", "The carriers' medians are weighted by the heat that each mode carries, and that of the free path needn't be the product of the other two. These medians follow whichever modes still carry the heat, so more scattering can raise them.", "Branches are counted from the lowest at each wavevector.", "The phonons' mesh has 650 wavevectors, and a listed mode's share of the heat is that of all its equivalent wavevectors together. The modes nearest Γ also stand for the longer waves that the mesh misses, so their shares, and those of the lowest frequencies, depend on the mesh. The four-phonon rates are sampled at random, so the lifetime and share of a mode that is scattered mostly that way can be far off.", "Tunnelling between branches is in the conductivity, and is left out of the shares of the heat and of the medians.", "Wavevectors q are in the reciprocal axes of the conventional cell."], "values": {"conductivity_W_per_m_K": 3.3, "conductivity_by_axis_W_per_m_K": {"a": 4.3, "b": 2.8, "c": 2.9}, "isotopically_pure_conductivity_W_per_m_K": 3.3, "conductivity_in_100_nm_grains_W_per_m_K": 2.7, "conductivity_by_axis_within_one_100_nm_grain_W_per_m_K": {"a": 3.8, "b": 2.1, "c": 2.1}, "frequency_below_which_heat_is_carried_in_100_nm_grains_cm-1": {"50%": 111, "90%": 317}, "percent_of_heat_by_the_lowest_three_branches_in_100_nm_grains": 41, "lattice_thermal_diffusivity_mm2_per_s": 1.3, "isochoric_heat_capacity_MJ_per_m3_K": 2.5, "heat_carriers": {"median_free_path_nm": 9.2, "median_speed_km_per_s": 3.1, "median_lifetime_ps": 2.9, "percent_of_heat_capacity_that_carries_half_the_heat": 1.2}, "frequency_below_which_heat_is_carried_cm-1": {"50%": 80, "90%": 284}, "percent_of_heat_by_frequency_cm-1": {"0 to 50": 30, "50 to 100": 28, "100 to 150": 16, "150 to 200": 8, "200 to 250": 5, "250 to 300": 4, "300 to 350": 2, "350 to 400": 2, "over 400": 5}, "percent_of_heat_by_branch": {"1": 14, "2": 21, "3": 17, "4": 3, "5": 4, "6": 1, "7 to 48": 39}, "modes_that_carry_the_most_heat": [{"branch": 3, "at": "q = (0, 1/5, 0)", "equivalent_wavevectors": 2, "frequency_cm-1": 44, "speed_km_per_s": 7.2, "lifetime_ps": 29, "percent_of_heat": 5.2}, {"branch": 3, "at": "q = (0, 1/5, 1/5)", "equivalent_wavevectors": 4, "frequency_cm-1": 56, "speed_km_per_s": 6.4, "lifetime_ps": 13, "percent_of_heat": 3.2}, {"branch": 2, "at": "q = (0, 0, 1/5)", "equivalent_wavevectors": 2, "frequency_cm-1": 24, "speed_km_per_s": 3.9, "lifetime_ps": 52, "percent_of_heat": 2.8}, {"branch": 1, "at": "q = (0, 0, 1/5)", "equivalent_wavevectors": 2, "frequency_cm-1": 22, "speed_km_per_s": 3.7, "lifetime_ps": 57, "percent_of_heat": 2.6}, {"branch": 2, "at": "q = (0, 1/5, 1/5)", "equivalent_wavevectors": 4, "frequency_cm-1": 36, "speed_km_per_s": 4.0, "lifetime_ps": 22, "percent_of_heat": 2.2}, {"branch": 3, "at": "q = (0, 0, 1/5)", "equivalent_wavevectors": 2, "frequency_cm-1": 40, "speed_km_per_s": 6.7, "lifetime_ps": 14, "percent_of_heat": 2.2}, {"branch": 2, "at": "q = (1/13, 0, 0)", "equivalent_wavevectors": 2, "frequency_cm-1": 31, "speed_km_per_s": 4.0, "lifetime_ps": 28, "percent_of_heat": 2.2}, {"branch": 2, "at": "q = (1/13, 1/5, 0)", "equivalent_wavevectors": 4, "frequency_cm-1": 44, "speed_km_per_s": 4.3, "lifetime_ps": 14, "percent_of_heat": 2.0}], "heat_capacity_weighted_anharmonic_linewidth_percent_of_frequency": 3.9, "cubic_forces_at_classical_thermal_displacements_percent_of_harmonic": 13, "four_phonon_percent_of_heat_carrying_phonons_scattering": 20, "tunnelling_percent_of_conductivity": 15}, "structure": {"cell": {"a": 3.337, "b": 11.156, "c": 11.393}, "sites": [["Sr", "4c", 0, 0.1013, 0.25], ["Zn", "4c", 0, 0.835, 0.25], ["Zr", "8f", 0, 0.366, 0.0504], ["N", "4a", 0, 0, 0], ["N", "4c", 0, 0.4302, 0.25], ["N", "8f", 0, 0.2589, 0.6032]], "relaxed_in": "r²SCAN", "starting_structure": "a calculated one from the Alexandria database"}, "ground_state": {"method": "r²SCAN", "program": "dft", "energy_above_hull_meV_per_atom": 0, "magnetic_order": "none"}, "notes_on_the_results": {"notes": ["The conductivity would be 26% higher without four-phonon scattering, and 1% lower in the relaxation-time approximation.", "Our own correction for the longest sound waves, which phono3py's mesh samples poorly, gives 11% of the conductivity.", "The grains' walls are taken to scatter every phonon. The conductivity in grains includes 0.51 W/(m K) of tunnelling, which was calculated again with the walls' scattering added to the modes' widths. The values by axis within one grain include tunnelling.", "Tunnelling isn't calculated again for the mean values without four-phonon scattering and with one isotope of each element, but is held at 0.51 W/(m K).", "By the fitted force constants, the lowest optical mode at Γ is 72 cm⁻¹, moving the atoms mostly along b, with 88% of its kinetic energy on Zr; and the lowest mode of the waves that double the cell, at q = (0, 0, 1/2), is 52 cm⁻¹, moving the atoms mostly along b, with 54% of its kinetic energy on Zr, 19% on Sr, 14% on Zn and 12% on N. A mode can be low because its atoms are heavy, so these shares needn't show which atom is held most loosely.", "A separate calculation of its harmonic spectrum, by frozen waves, found no imaginary mode at its own wavevectors.", "The remaining notes are on the crystal's structure and ground state.", "At its size, the gap in r²SCAN is typically 20 to 40% too narrow, by our tests, and can be under half the real one."]}, "run_times": {"this_property": ["Drawing of randomly displaced supercells: 1 s on 4 vCPUs (AMD EPYC).", "r²SCAN single point, 90 runs: from 7 s (48 atoms, 18 k-points) to 27 s (80 atoms, 12 k-points) on 16 vCPUs (AMD EPYC), summing to 23 min.", "r²SCAN DFPT permittivity and Born charges with their ground state (16 atoms, 108 k-points, further k-points of its own for the field's response): 42 s on 16 vCPUs (AMD EPYC).", "phono3py and FourPhonon, phonon Boltzmann transport with three-phonon scattering and randomly sampled four-phonon processes, after a fit of force constants to given forces (16 atoms, 650 three-phonon q-points): 5.4 min on 16 vCPUs (AMD EPYC).", "Together these used 7.9 vCPU-hours."]}}